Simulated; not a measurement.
{"formula": "Zn2MnTe3", "space_group": "Cc", "property": "magnetic ordering temperature, exchange couplings and magnons", "method": {"name": "r²SCAN linear response, with a classical Monte Carlo", "program": "The DFT code and UppASD 6.0.2", "known_error": "On insulators it came within a fifth of the measured ordering temperature for 10 of 16 in our first test, but within a quarter for only 3 of 11 in a second, where it gave 0.5 to 5 times the measured one."}, "notes": ["These values belong to the calculated collinear order, which may well not be the real one, and another order would have others.", "The spins are turned slightly, with all the electrons free to relax, and the energy is mapped on E = −Σ J e·e over pairs of unit vectors, so a positive J favours parallel spins.", "The response is on a k-mesh of 32 points, with 252 empty bands and a smearing of 0.05 eV.", "The model leaves out anisotropy, which can hold a collinear order against a small gain.", "The Curie–Weiss temperature is much rougher than an ordering temperature, and can have the wrong sign where couplings compete.", "A coupling's neighbours are the number of such pairs that an atom of its first site has, on average.", "With the same couplings, quantum spins S would have mean-field and Curie–Weiss temperatures (S + 1)/S times as large as these classical ones.", "For Cr, Mn, Fe and Ni, r²SCAN's couplings are about 1.1 to 1.7 times too strong (judging by Alaei et al., arXiv:2504.15764). Classical spins order too low, which partly hides that in the temperature.", "The values leave out spin–orbit coupling.", "The remaining notes are on the crystal's structure and ground state.", "Without a U, the gap in r²SCAN+rVV10 of a compound with moments on an open d shell can be several times too narrow.", "With spin–orbit coupling a gap in r²SCAN+rVV10 is usually too narrow, so it needn't be nearer the real one than the gap without.", "r²SCAN+rVV10 can choose the wrong magnetic order, or give one to a crystal that really has none."], "caution": "Some of these results are doubtful; see the notes after them.", "structure": {"cell": {"a": 7.538, "b": 13.063, "c": 7.5, "beta": 109.34}, "sites": [["Zn", "4a", 0, 0.0835, 0], ["Zn", "4a", 0.0001, 0.2474, 0.5004], ["Mn", "4a", 0.0005, 0.4164, 0.9994], ["Te", "4a", 0.1189, 0.0822, 0.3727], ["Te", "4a", 0.1285, 0.2463, 0.8737], ["Te", "4a", 0.1296, 0.4122, 0.3808]], "relaxed_in": "r²SCAN+rVV10", "starting_structure": "a calculated one from the Alexandria database"}, "values": {"neel_temperature_K": 28, "mean_field_temperature_K": 133, "curie_weiss_temperature_K": -152, "model_keeps_the_order": false, "magnon_bandwidth_meV": null, "mean_spins_with_what_they_induce_μB": {"Mn": 4.92}, "chief_couplings": [{"pair": "Mn–Mn", "distance_Å": 4.34, "neighbours": 2, "spins": "opposed", "J_meV": -16.2}, {"pair": "Mn–Mn", "distance_Å": 7.54, "neighbours": 8, "spins": "half opposed", "J_meV": -0.4}, {"pair": "Mn–Mn", "distance_Å": 8.7, "neighbours": 2, "spins": "opposed", "J_meV": -1.2}]}, "ground_state": {"method": "r²SCAN+rVV10", "program": "dft", "energy_above_hull_meV_per_atom": 17, "magnetic_order": "antiferromagnetic"}, "notes_on_the_results": {"notes": ["In this calculation it is an insulator.", "All of one atom's couplings add up to: Mn +34.4 meV. In such a sum each counts as positive where it favours this order. The model fades them out between 7 and 14 Å, and each sum is of the faded ones, though the chief couplings are given whole. In the model, parallel spins lie 37 meV per spin above this order, with the structure held.", "Cooled in UppASD, the model ends in a spiral or canted state, 0.02 meV per spin below this order. That gain is 0.1% of the cooled state's energy. In that state the Mn–Mn pairs at 7.54 Å that are parallel in this order have a mean cosine of +0.50, and the Mn–Mn pairs at 7.54 Å that are opposed in this order have a mean cosine of −0.55.", "In a classical Monte Carlo (UppASD) the cooled state orders at 28 K, against 133 K in mean field. That state isn't the collinear order that was calculated, but is nearly level with it and has no net moment either, so its temperatures are taken for the crystal's. In one direction its order has next to no stiffness, since its layers or chains are hardly coupled or since couplings cancel, and a lone layer or chain of such spins never quite orders. So the Monte Carlo's figure is only an estimate: the temperature at which the order spreads across the finite sample that was simulated, or across one of its layers. Whether and where the real crystal orders would depend on its anisotropy and on quantum fluctuations, which are left out.", "The remaining notes are on the crystal's structure and ground state.", "The ground state's band edges weren't searched for again with spin–orbit coupling, so its gap with that may be too wide."]}, "run_times": {"this_property": ["r²SCAN single point (24 atoms, 24 k-points, spin-polarised, light settings): 21 s on 16 vCPUs (AMD EPYC).", "r²SCAN single point with exchange couplings (24 atoms, 32 k-points, spin-polarised): 16 min on 32 vCPUs (Intel Xeon).", "UppASD, classical Heisenberg Monte Carlo temperature scan with the model's ground state and spin waves (4 spins and 132 couplings per cell, supercells of some thousands of spins): 32 s on 16 vCPUs (AMD EPYC).", "Together these used 8.6 vCPU-hours."]}}